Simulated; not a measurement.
{"formula": "VMoO5", "space_group": "Cm", "property": "magnetic ground state among collinear orders", "method": {"name": "r²SCAN+U (U = 1 eV on V and 2.7 eV on Mo)", "program": "dft", "known_error": "On oxides and halides with a U in our tests, it told rightly whether a magnet has a net moment or is an antiferromagnet in 158 of 184, missed measured ordered moments by 0.3 μB on average, and gave an order to 10 of 11 that really have none. Its competing phases and elements may have used one too. Put on one zero, their energies agreed within 0.13 meV per atom in nine of ten, but about one magnetic run in fifty ended in another state."}, "notes": ["The moments are spins alone, and a site's is that within a sphere whose radius is about 0.4 of its atom's shortest bond.", "A label such as O1 counts that element's sites, in the structure's order.", "A U can give moments to a compound with one d electron that really has none, as it does the metal SrVO₃, and VO₂, whose ions really pair."], "caution": "Some of these results are doubtful; see the notes after them.", "values": {"magnetic_order": "antiferromagnetic", "kind_of_order_is_decided_in_this_method": true, "net_moment_μB_per_formula_unit": 0.0, "site_moments_μB": {"V": [0.63, -0.63], "Mo": [0.06, -0.06], "O1": [0.04, -0.04], "O2": [0.1, -0.1]}, "list_of_orders": [{"order": "the ground state's order (spins opposed in all of the V–V pairs at 3.75 Å, none at 6.49 Å and all at 7.01 Å)", "energy_meV_per_magnetic_atom": -28}, {"order": "spins opposed in all of the V–V pairs at 3.75 Å, none at 6.49 Å and none at 7.01 Å", "energy_meV_per_magnetic_atom": -28}, {"order": "spins opposed in all of the V–V pairs at 3.75 Å, half at 6.49 Å and half at 7.01 Å", "energy_meV_per_magnetic_atom": -27}, {"order": "spins opposed in all of the V–V pairs at 3.75 Å, all at 6.49 Å and all at 7.01 Å", "energy_meV_per_magnetic_atom": -26}, {"order": "parallel spins", "energy_meV_per_magnetic_atom": 0}]}, "structure": {"cell": {"a": 9.396, "b": 3.748, "c": 6.48, "beta": 131.94}, "sites": [["V", "2a", 0, 0, 0], ["Mo", "2a", 0.1272, 0, 0.675], ["O", "2a", 0.0494, 0, 0.3445], ["O", "2a", 0.2147, 0, 0.1134], ["O", "2a", 0.4149, 0, 0.9339], ["O", "2a", 0.6853, 0, 0.7521], ["O", "2a", 0.916, 0, 0.619]], "relaxed_in": "r²SCAN+U (U = 1 eV on V and 2.7 eV on Mo)", "starting_structure": "a calculated one from the Materials Project"}, "ground_state": {"method": "r²SCAN+U", "program": "dft", "energy_above_hull_meV_per_atom": 64}, "notes_on_the_results": {"notes": ["By their coarse meshes of k-points, the list's energies can be several meV off.", "The crystal lies 64 meV per atom above another structure of this formula, one from our own calculations in space group P4/n.", "Another structure of this formula, one from the Materials Project in space group P4/n, lies 45 meV per atom below the crystal.", "Spins are opposed in all of the V–V pairs at 3.75 Å and in half at 5.06 Å. The spins form alternating (110) layers, 3.3 Å apart. The pairs that O bridges at over 140° are V–O–V at 3.75 Å (144°), all opposed.", "This is the lowest state found from 11 collinear starts. The list's distances and energies, per V, are from rougher runs with fewer k-points, on the structure relaxed from parallel spins. With the two compared states relaxed and with the full k-points, this state lies 30 meV per V below parallel spins. The list leaves out further states, from −26 up.", "The electrons with a U may settle in several states, and this is the lowest that a search found in this cell."]}}